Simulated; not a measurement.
{"formula": "WMoRu6", "space_group": "P-6m2", "property": "plasma frequency and Fermi velocity", "method": {"name": "r²SCAN", "program": "The DFT code and BoltzTraP2 26.3.1", "known_error": "In our tests on 28 metals, its plasma frequencies missed the measured ones by 13% in the median and were mostly too high, most of all in the magnets Fe and FeSn, at 1.7 and 2.6 times the measured."}, "notes": ["BoltzTraP2 interpolated the bands from 2376 irreducible k-points. The sums over the Fermi surface are at 300 K, without spin–orbit coupling. The plasma frequency is Drude's, unscreened. All electrons are taken to have one mean free path λ, which isn't calculated. Correlations that make electrons heavier are left out."], "structure": {"cell": {"a": 5.466, "c": 4.331}, "sites": [["W", "1a", 0, 0, 0], ["Mo", "1d", "1/3", "2/3", 0.5], ["Ru", "3j", 0.4996, 0.5004, 0], ["Ru", "3k", 0.8331, 0.1669, 0.5]], "relaxed_in": "r²SCAN", "starting_structure": "a calculated one from the Open Quantum Materials Database"}, "values": {"plasma_frequency_eV": 5.78, "rms_fermi_velocity_1e5_m_per_s": 4.12, "resistivity_times_mean_free_path_1e-16_ohm_m2": 6.72, "lowest_plasma_frequency_eV": 5.02, "highest_plasma_frequency_eV": 7.06, "resistivity_times_mean_free_path_along_best_axis_1e-16_ohm_m2": 4.28, "resistivity_times_mean_free_path_along_worst_axis_1e-16_ohm_m2": 9.4}, "ground_state": {"method": "r²SCAN", "program": "dft", "energy_above_hull_meV_per_atom": 0, "magnetic_order": "none"}, "notes_on_the_results": {"notes": ["The plasma frequency is 5.02 eV in the ab plane and 7.06 along c, with a root mean square of 5.78. On their own k-mesh, these sums have 1.05 states per eV and atom at the Fermi level.", "The resistivity times λ is 9.40 × 10⁻¹⁶ Ω m² in the ab plane and 4.28 along c, with a harmonic mean of 6.72."]}, "run_times": {"this_property": ["r²SCAN single point with band energies, 2 runs (8 atoms, 441 k-points): 18 s (bands at 72 k-points) and 26 s (bands at 152 k-points) on 4 vCPUs (AMD EPYC).", "r²SCAN single point with band energies, 8 runs (8 atoms, 441 k-points): from 15 s (bands at 363 k-points) to 28 s (bands at 1,188 k-points) on 16 vCPUs (AMD EPYC), summing to 2.6 min.", "BoltzTraP2, band interpolation and Boltzmann transport, 5 runs (8 atoms): from 10 s (10 bands, 72 irreducible k-points) to 53 s (11 bands, 2,376 irreducible k-points) on 4 vCPUs (AMD EPYC), summing to 1.7 min.", "Together these used 51 vCPU-minutes."]}}